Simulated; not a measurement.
{"formula": "BaC2", "space_group": "I4/mmm", "property": "relaxed structure and ground state", "method": {"name": "PBE+D3", "program": "dft", "in_general": "The crystal is relaxed with density functional theory in a plane-wave PAW code, using PBE+D3, with spin. That is PBE, a GGA functional, with the D3(BJ) correction for dispersion forces. DFT starts from a learned potential's guess (PET-MAD or PET-OMat) where that lies near the starting structure, and from the starting structure too where the guess goes far. A few collinear magnetic orders are tried wherever a moment survives, and the relaxation keeps the starting symmetry unless such an order lowers it. All this is at 0 K, for perfectly ordered crystals, without zero-point energy, spin–orbit coupling or a Hubbard U."}, "values": {"volume_Å3_per_atom": 22.69, "density_g_per_cm3": 3.94, "formation_energy_eV_per_atom": 0.077, "band_gap_eV": 1.55, "least_direct_gap_eV": 2.28, "magnetic_order": "none"}, "structure": {"cell": {"a": 4.35, "c": 7.196}, "sites": [["Ba", "2a", 0, 0, 0], ["C", "4e", 0, 0, 0.4123]], "relaxed_in": "PBE+D3", "starting_structure": "a calculated one from the Materials Project", "before_relaxation": {"space_group": "I4/mmm", "cell": {"a": 4.407, "c": 7.269}, "sites": [["Ba", "2a", 0, 0, 0], ["C", "4e", 0, 0, 0.413]]}}, "notes_on_the_results": {"notes": ["Relaxed BaC₂: space group I4/mmm, 3 atoms in the primitive cell, 22.69 Å³ per atom, 3.94 g/cm³", "Neighbours: Ba has 10 C (2 at 2.97 and 8 at 3.14 Å). C has 1 C at 1.26 Å and 5 Ba (1 at 2.97 and 4 at 3.14 Å).", "Formation energy: 0.077 eV per atom, from bcc Ba (space group Im-3m) and graphite (space group P6_3/mmc).", "Magnetism: no moments survive from a start with parallel spins.", "Band gap (PBE+D3): 1.55 eV, indirect, from a point near k = (0.35, 0, 0.57) to the zone-boundary point k = (0.5, 0.5, 0). The least direct gap is 2.28 eV, at a point near k = (0.5, 0.5, 0.08). Here k is in the reciprocal axes of the conventional cell."]}, "run_times": {"this_calculation": ["PBE+D3 single point, 2 runs (3 atoms): 5 s (600 k-points) and 7 s (128 k-points, spin-polarised) on 4 vCPUs (Intel Xeon).", "PBE+D3 relaxation (3 atoms, 128 k-points, 6 steps): 7 s on 4 vCPUs (Intel Xeon).", "PBE+D3 single point with band energies, 3 runs (3 atoms, 128 k-points): from 4 s (bands at 7 k-points) to 6 s (bands at 90 k-points) on 4 vCPUs (Intel Xeon), summing to 15 s.", "s-dftd3, D3 dispersion energies at several volumes (3 atoms): 1 s on 4 vCPUs (AMD EPYC).", "Together these used 2.3 vCPU-minutes."]}}